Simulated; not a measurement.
{"formula": "ScTiCoIr", "space_group": "F-43m", "property": "magnetic ground state among collinear orders", "method": {"name": "r²SCAN", "program": "dft", "known_error": "On metals of V to Ni other than oxides and halides in our tests, it told rightly whether a magnet has a net moment or is an antiferromagnet in 82 of 96, made strong magnets' net moments 14% too large on average, and gave moments to 13 of 22 that have no magnetic order. Its competing phases and elements may have used any of our builds. Put on one zero, their energies agreed within 0.13 meV per atom in nine of ten, but about one magnetic run in fifty ended in another state."}, "notes": ["The moments are spins alone, and a site's is that within a sphere whose radius is about 0.4 of its atom's shortest bond.", "The values with spin–orbit coupling rest on a further run, with no atom moved and the spins started along c. All the others leave it out.", "The polarisation is averaged over about 0.1 eV.", "Moments that are too large can reverse the polarisation's sign, as they do in iron.", "r²SCAN puts the magnetic metals Cr, Fe and Co too low in energy beside many of their compounds, so one that has been made can seem unstable, most of all where that element is among its competing phases.", "In our tests r²SCAN made most magnetic metals' net moments too large, a few by over half. A weak moment can be several times too large, and even a large one may not be real."], "caution": "Some of these results are doubtful; see the notes after them.", "values": {"magnetic_order": "ferromagnetic", "kind_of_order_is_decided_in_this_method": true, "net_moment_μB_per_formula_unit": 1.01, "magnetisation_T": 0.19, "site_moments_μB": {"Sc": -0.12, "Ti": -0.22, "Co": 1.54, "Ir": 0.17}, "spin_polarisation_at_fermi_level_percent": 72, "with_spin_orbit": {"sizes_of_spin_moments_μB": {"Ti": 0.22, "Co": 1.54, "Ir": 0.16}, "net_spin_moment_μB_per_formula_unit": 1.01}, "without_it_on_the_same_k_points": {"sizes_of_spin_moments_μB": {"Ti": 0.22, "Co": 1.54, "Ir": 0.17}, "net_spin_moment_μB_per_formula_unit": 1.01}, "list_of_orders": [{"order": "parallel spins", "energy_meV_per_magnetic_atom": 0}, {"order": "spins opposed in 2/3 of the Co–Co pairs at 4.41 Å and none at 6.24 Å", "energy_meV_per_magnetic_atom": 43}, {"order": "spins opposed in 1/3 of the Co–Co pairs at 4.41 Å and 1/3 at 6.24 Å", "energy_meV_per_magnetic_atom": 77}, {"order": "spins opposed in 2/3 of the Co–Co pairs at 4.41 Å and 1/3 at 6.24 Å", "energy_meV_per_magnetic_atom": 95}]}, "structure": {"cell": {"a": 6.241}, "sites": [["Sc", "4a", 0, 0, 0], ["Ti", "4b", 0.5, 0.5, 0.5], ["Co", "4c", 0.25, 0.25, 0.25], ["Ir", "4d", 0.75, 0.75, 0.75]], "relaxed_in": "r²SCAN", "starting_structure": "a calculated one from the Alexandria database"}, "ground_state": {"method": "r²SCAN", "program": "dft", "energy_above_hull_meV_per_atom": 32}, "notes_on_the_results": {"notes": ["By their coarse meshes of k-points, the list's energies can be several meV off.", "This is the lowest state found from six collinear starts. The list's distances and energies, per Co, are from rougher runs with fewer k-points, on the structure relaxed from parallel spins. With the two compared states relaxed and with the full k-points, the best other state lies 41 meV per Co higher. The list leaves out further states, from +176 up."]}}